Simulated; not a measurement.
{"formula": "SiS2", "space_group": "P2_1/c", "property": "point defect", "of": {"defect": "P on S's site", "site": ["S", "4e", 0.2521, 0.1412, 0.4903]}, "method": {"name": "r²SCAN+rVV10 supercell at one k-point, searched from several starting structures in PBEsol, corrected for its size, and set against HSE06's band edges", "program": "VASP 6.6.1, with our DFT code for the band edges and the permittivity, and pydefect 0.10.1 for the correction", "known_error": "Twenty-four acceptors' levels were 0.26 eV from measured ones on average, and mostly too deep; formation energies were 0.5 eV off for Schottky and Frenkel pairs, nearly all in halides, and a like calculation of neutral oxygen vacancies was 0.8 eV off."}, "notes": ["Charges from +3 to −1 were calculated, in a supercell of 48 atoms whose images lie 10.8 Å apart. There, at one mean-value k-point, away from Γ, VASP relaxed 14 defect structures with PBEsol, and then, with r²SCAN+rVV10, the best at each charge that the defect held. A relaxation stops, often at its first step in the second functional, once it is predicted to gain under 4 meV more in the first or 8 meV in the second, and that gain is counted. One that runs out of steps may have up to 50 meV left. The size correction (after Kumagai and Oba) uses a static permittivity of 4.1 to 6.7 by axis. Of two sites it is on the one that is lowest at a charge of −1, by 0.02 eV in PBEsol. Its other charges were started only there, and on another site its levels may differ.", "The remaining notes are on the crystal's structure and ground state.", "The gap in r²SCAN+rVV10 is typically 20 to 30% too narrow, by our tests."], "caution": "Some of these results are doubtful; see the notes after them.", "values": {"host_band_gap_eV": 4.08, "stable_charges": [1, 0, -1], "transition_levels": [{"charges": "+1/0", "above_valence_band_eV": 1.1, "below_conduction_band_eV": 2.99}, {"charges": "0/-1", "above_valence_band_eV": 2.24, "below_conduction_band_eV": 1.84}], "formation_energy_with_fermi_level_at_valence_band_top_eV": {"+3": 0.65, "+2": 0.68, "+1": 0.19, "0": 1.28, "-1": 3.52}, "formation_energy_with_fermi_level_in_mid_gap_eV": 1.28, "growth_for_these_energies": {"favours_the_defect": "most", "chemical_potentials_from_elements_at_0_K_eV": {"P": -0.17, "S": -1.04}, "in_equilibrium_with": ["solid SiP₂ from the Materials Project"]}, "unpaired_electrons": {"+1": 0, "0": 1, "-1": 0}, "capture_of_a_carrier": {"charge_before": -1, "captures": "hole", "zero_phonon_line_eV": 2.24, "relaxation_energy_eV": 0.39, "mean_phonon_energy_meV": 57, "huang_rhys_factor": 6.8, "classical_barrier_to_nonradiative_capture_eV": 2.18, "emission_peak_if_radiative_eV": 1.85, "emission_width_at_300_K_eV": 0.39}}, "structure": {"cell": {"a": 6.192, "b": 7.814, "c": 5.843, "beta": 103.78}, "sites": [["Si", "4e", 0.1223, 0.1352, 0.1171], ["S", "4e", 0.2286, 0.6065, 0.5115], ["S", "4e", 0.2521, 0.1412, 0.4903]], "relaxed_in": "r²SCAN+rVV10", "starting_structure": "a calculated one from the Materials Project"}, "ground_state": {"method": "r²SCAN+rVV10", "program": "our DFT code", "energy_above_hull_meV_per_atom": 0, "magnetic_order": "none"}, "notes_on_the_results": {"notes": ["Aligned by the mean electrostatic potential, HSE06's valence-band top lies 0.45 eV below r²SCAN+rVV10's, and its conduction-band bottom 0.25 eV above r²SCAN+rVV10's, whose gap is 3.38 eV with the supercell's settings. Unless it is said below, a deep level stays put while those edges move, so its depth changes by that edge's shift.", "At a charge of −1, it has 2 Si at 2.15 Å, where S had 2 Si at 2.13 Å. At a charge of 0, with one unpaired electron and 72% of the atoms' spin on one P, it has 2 Si at 2.23 Å, where S had 2 Si at 2.13 Å. At a charge of +1, it has 1 S at 2.25 Å and 2 Si at 2.30 to 2.33 Å, where S had 2 Si at 2.13 Å, and lies 0.7 Å off the site, and one S atom has moved 0.9 Å towards the defect's site.", "At a charge of +3 it or the atoms near it can rearrange, but the best such structure that was found misses being stable by 0.46 eV where it comes nearest: it has 2 S at 2.24 Å and 1 Si at 2.25 Å, where S had 2 Si at 2.13 Å (of which 1 Si is now 4.47 Å away), and lies 1.3 Å off the site, and one Si atom has moved 1.5 Å away from the defect's site.", "At a charge of −1 the defect can capture a hole from the valence-band top, which frees 2.24 eV. The atoms then move, by 1.7 amu^½ Å in mass-weighted distance, and give 0.39 eV to phonons, so the emission peaks at 1.85 eV. Of that relaxation, 0.10 eV is the correction for the cell's size, mostly for the ions' polarisation beyond it. The motion and its forces are only those within the cell. By the forces that set off that motion, the phonons' mean energy is 57 meV, and so the Huang–Rhys factor is 6.8. That makes the band 0.35 eV wide at half its height in the cold, and 0.39 eV at 300 K. The two states' parabolas cross 2.2 eV up, which is the classical barrier to capture without light. Any error in HSE06's gap passes into these energies. Stiff modes rule the phonons' mean energy, so the Huang–Rhys factor is a lower bound. In our tests in GaN, this method's emission peaks were 0.15 to 0.9 eV too low.", "With the Fermi level less than 0.56 eV below the conduction-band bottom its energy is below zero, so it would form until it had pushed the Fermi level back.", "The size correction reaches 2.4 eV, so the energy at a charge of +3 is less sure. Only the nearest neighbours are listed, so longer bonds may be left out. HSE06 often makes so wide a gap too narrow, by a few tenths of an eV or, in the widest, by over 2 eV, so levels may lie further from one edge or both than is given, and one just inside the true gap may be missed. The edges' error also passes into the formation energies of charged states, and of those with a shallow or localised carrier."]}, "run_times": {"this_property": ["Our DFT code, r²SCAN single point, 2 runs (12 atoms): 7 s (36 k-points) and 8 s (150 k-points) on 4 vCPUs.", "Our DFT code, r²SCAN single point with band energies, 3 runs (12 atoms): from 8 s (36 k-points, bands at 20 k-points) to 20 s (36 k-points, bands at 109 k-points) on 4 vCPUs (Intel Xeon), summing to 38 s.", "Our DFT code, HSE06 single point with band energies (12 atoms, 20 k-points, bands at 5 k-points): 48 s on 16 vCPUs (AMD EPYC).", "Our DFT code, r²SCAN DFPT Γ-point phonons, permittivity and Born charges with their ground state (12 atoms, 36 k-points, further k-points of its own for the field's response): 50 s on 4 vCPUs (Intel Xeon 6975P-C).", "pydefect, finite-size charge corrections, 16 runs: 2 to 3 s each on 4 vCPUs (Intel Xeon), summing to 34 s.", "Its runs, timed or not, include those on the perfect crystal, and any on an element, but not those behind its hull of competing phases."]}}